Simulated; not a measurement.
{"formula": "Sn3B3O7F", "space_group": "Pna2_1", "property": "electric field gradients and quadrupole couplings", "method": {"name": "r²SCAN", "program": "dft", "known_error": "In our tests on 74 crystals, 83 quadrupole couplings of various elements lay typically 10% from the measured ones, and within 25% four times in five, though small ones can be far off."}, "notes": ["The gradients are for atoms at rest. Vzz is the tensor's principal value of largest size. A coupling is the size of eQVzz/h, for the isotope's tabulated quadrupole moment Q (Stone, IAEA, INDC(NDS)-0833, 2021). A site's number counts its element's sites in the structure's order.", "Spin–orbit coupling is left out, which can move the gradients at and beside Sn. In our tests it moved some heavy elements' by next to nothing, and Bi's in Bi₂Se₃ by over half.", "The remaining notes are on the crystal's structure and ground state.", "The gap in r²SCAN is typically 20 to 30% too narrow, by our tests."], "values": {"sites": {"Sn1": {"Vzz_1e21_V_per_m2": -28.2, "asymmetry": 0.53}, "Sn2": {"Vzz_1e21_V_per_m2": -29.8, "asymmetry": 0.14}, "Sn3": {"Vzz_1e21_V_per_m2": -28.3, "asymmetry": 0.3}, "B1": {"Vzz_1e21_V_per_m2": 2.51, "asymmetry": 0.31, "Vzz_axis": "at 90° to its shortest bond (to O)", "isotope": "11B", "quadrupole_coupling_size_MHz": 2.47, "highest_NQR_line_MHz": 1.25}, "B2": {"Vzz_1e21_V_per_m2": 2.55, "asymmetry": 0.19, "Vzz_axis": "at 90° to its shortest bond (to O)", "isotope": "11B", "quadrupole_coupling_size_MHz": 2.5, "highest_NQR_line_MHz": 1.26}, "B3": {"Vzz_1e21_V_per_m2": 0.38, "asymmetry": 0.34, "Vzz_axis": "at 89° to its shortest bond (to O)", "isotope": "11B", "quadrupole_coupling_size_MHz": 0.37, "highest_NQR_line_MHz": 0.189}, "O1": {"Vzz_1e21_V_per_m2": -8.29, "asymmetry": 0.35, "isotope": "17O", "quadrupole_coupling_size_MHz": 5.13, "highest_NQR_line_MHz": 1.5}, "O2": {"Vzz_1e21_V_per_m2": 5.13, "asymmetry": 0.35, "isotope": "17O", "quadrupole_coupling_size_MHz": 3.18, "highest_NQR_line_MHz": 0.931}, "O3": {"Vzz_1e21_V_per_m2": -4.92, "asymmetry": 0.57, "isotope": "17O", "quadrupole_coupling_size_MHz": 3.05, "highest_NQR_line_MHz": 0.865}, "O4": {"Vzz_1e21_V_per_m2": 8.16, "asymmetry": 0.31, "isotope": "17O", "quadrupole_coupling_size_MHz": 5.05, "highest_NQR_line_MHz": 1.49}, "O5": {"Vzz_1e21_V_per_m2": -9.35, "asymmetry": 0.17, "isotope": "17O", "quadrupole_coupling_size_MHz": 5.79, "highest_NQR_line_MHz": 1.73}, "O6": {"Vzz_1e21_V_per_m2": 8.04, "asymmetry": 0.18, "isotope": "17O", "quadrupole_coupling_size_MHz": 4.98, "highest_NQR_line_MHz": 1.48}, "O7": {"Vzz_1e21_V_per_m2": 7.75, "asymmetry": 0.36, "isotope": "17O", "quadrupole_coupling_size_MHz": 4.8, "highest_NQR_line_MHz": 1.41}, "F": {"Vzz_1e21_V_per_m2": 9.4, "asymmetry": 0.32}}}, "structure": {"cell": {"a": 9.305, "b": 7.734, "c": 12.263}, "sites": [["Sn", "4a", 0.0161, 0.1741, 0.0193], ["Sn", "4a", -0.0155, 0.3715, 0.5], ["Sn", "4a", 0.2212, 0.3985, 0.2487], ["B", "4a", 0.17, 0.4239, 0.8203], ["B", "4a", 0.2215, 0.7667, 0.1723], ["B", "4a", 0.2065, 0.5718, 0.6402], ["O", "4a", 0.0755, 0.5901, 0.5752], ["O", "4a", 0.1206, 0.4208, 0.924], ["O", "4a", 0.1646, 0.6133, 0.1369], ["O", "4a", 0.1691, 0.5701, 0.7581], ["O", "4a", 0.1961, 0.2182, 0.1215], ["O", "4a", 0.2236, 0.9084, 0.1074], ["O", "4a", 0.221, 0.2695, 0.7763], ["F", "4a", 0.0743, 0.9268, 0.684]], "relaxed_in": "r²SCAN", "starting_structure": "a calculated one from the Open Quantum Materials Database"}, "ground_state": {"method": "r²SCAN", "program": "dft", "energy_above_hull_meV_per_atom": 0, "magnetic_order": "none"}, "notes_on_the_results": {"notes": ["By Löwdin's projections, B1's p orbital along the axis of Vzz holds 0.52 electrons, and the two across it 0.62 each on average; B2's p orbital along the axis of Vzz holds 0.53 electrons, and the two across it 0.62 each on average; B3's p orbital along the axis of Vzz holds 0.57 electrons, and the two across it 0.59 each on average. These counts move charge from anions to cations, so they compare only between sites with like neighbours, and to about 0.03 electron. In our tests an imbalance of under 0.2 electron followed the gradient poorly."]}, "run_times": {"this_property": ["r²SCAN single point with electric field gradients (56 atoms, 54 k-points): 36 s on 16 vCPUs (AMD EPYC).", "r²SCAN single point (56 atoms, 54 k-points): 57 s on 16 vCPUs (AMD EPYC).", "Together these used 25 vCPU-minutes."]}}